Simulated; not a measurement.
{"formula": "V12PdGe3", "space_group": "Pmmm", "property": "relaxed structure and formation energy", "method": {"name": "r²SCAN", "program": "dft", "known_error": "On magnetic metals in our tests, it missed measured formation enthalpies by 0.08 eV per atom and volumes by 2% on average. Its competing phases and elements may have used any of our builds. Put on one zero, their energies agreed within 0.13 meV per atom in nine of ten, but about one magnetic run in fifty ended in another state."}, "notes": ["A learned potential took the relaxation's first steps, and DFT finished it. No distortion of lower symmetry was looked for, except any that an order of spins or orbitals brings, so the crystal may be unstable against one.", "The hull is built from a list of measured and predicted phases of these elements, in the same method. Most of those were relaxed by a learned potential and then loosely by DFT, which in a few left the potential's cell as it was.", "In our tests the cohesive energies of 22 transition metals missed by 0.4 eV per atom on average, and a compound carries its elements' errors in proportion.", "The states at the Fermi level are averaged over about 0.1 eV.", "A label such as V1 counts that element's sites, in the structure's order.", "The formation energy is relative to bcc V, fcc Pd (ferromagnetic in r²SCAN, unlike the real metal; the moments lower that metal by about 10 meV per Pd atom) and diamond Ge.", "Our list of phases has no other structure of this formula, so none was compared."], "caution": "Some of these results are doubtful; see the notes after them.", "values": {"formation_energy_eV_per_atom": -0.318, "energy_above_hull_meV_per_atom": 11, "cohesive_energy_eV_per_atom": 4.81, "band_gap_eV": 0.0, "states_at_fermi_level_per_eV_per_atom": 1.11, "unenhanced_sommerfeld_coefficient_mJ_per_K2_per_mol_of_atoms": 2.61, "density_g_per_cm3": 7.25, "volume_Å3_per_atom": 13.39, "magnetic_order": "antiferromagnetic", "kind_of_order_is_decided_in_this_method": false, "net_moment_μB_per_formula_unit": 0.0, "dimensions_of_bonding": 3, "is_polar": false, "nearest_neighbours_Å": {"V–V": 2.28, "V–Ge": 2.63, "V–Pd": 2.64}, "neighbours": {"V1 and V3": "10 V (2 at 2.28 to 2.38 and 8 at 2.89 to 2.94 Å), 2 Pd at 2.64 to 2.65 Å and 2 Ge at 2.67 to 2.68 Å", "V2 and V4": "10 V (2 at 2.37 to 2.47 and 8 at 2.88 to 2.93 Å) and 4 Ge at 2.63 to 2.68 Å", "V5": "10 V (2 at 2.36 to 2.39 and 8 at 2.88 to 2.94 Å), 3 Ge (1 at 2.64 and 2 at 2.65 Å) and 1 Pd at 2.68 Å", "Pd": "12 V (4 at 2.64, 4 at 2.65 and 4 at 2.68 Å) [icosahedron]", "Ge1 and Ge2": "12 V at 2.63 to 2.68 Å [icosahedron]"}, "lowest_mixture_of_other_formulas": [{"formula": "V3Ge", "space_group": "Pm-3n", "share_of_atoms": 0.75, "formation_energy_eV_per_atom": -0.384, "structure_is_from": "the Materials Project"}, {"formula": "V5Pd", "space_group": "C2/m", "share_of_atoms": 0.161, "formation_energy_eV_per_atom": -0.126, "structure_is_by_analogy": true}, {"formula": "V3Pd2", "space_group": "I4/mmm", "share_of_atoms": 0.089, "formation_energy_eV_per_atom": -0.228, "structure_is_from": "OQMD"}], "energy_above_that_mixture_meV_per_atom": 11}, "structure": {"cell": {"a": 4.751, "b": 4.755, "c": 9.487}, "sites": [["V", "2m", 0, 0.2506, 0], ["V", "2n", 0, 0.2496, 0.5], ["V", "2s", 0.5, 0, 0.1202], ["V", "2s", 0.5, 0, 0.3698], ["V", "4x", 0.248, 0.5, 0.2525], ["Pd", "1f", 0.5, 0.5, 0], ["Ge", "1h", 0.5, 0.5, 0.5], ["Ge", "2q", 0, 0, 0.2517]], "relaxed_in": "r²SCAN", "before_relaxation": {"source": "a calculated one from the Alexandria database", "space_group": "Pmmm", "cell": {"a": 4.762, "b": 4.774, "c": 9.556}, "sites": [["V", "2m", 0, 0.2495, 0], ["V", "2n", 0, 0.2477, 0.5], ["V", "2s", 0.5, 0, 0.1208], ["V", "2s", 0.5, 0, 0.3696], ["V", "4x", 0.2481, 0.5, 0.2524], ["Pd", "1f", 0.5, 0.5, 0], ["Ge", "1h", 0.5, 0.5, 0.5], ["Ge", "2q", 0, 0, 0.2519]]}}, "notes_on_the_results": {"notes": ["The relaxed crystal is itself among the listed phases, one from Alexandria.", "The magnetic order is undecided, since the lowest states are too close to rank with confidence. DFT often gives a metal weak moments that the real one lacks, so this one's may not be real."]}, "run_times": {"relaxation_and_ground_state": ["The learned potential PET-OMat, first guess at the structure, which DFT may not use (16 atoms): 8 s on 4 vCPUs (Intel Xeon).", "r²SCAN single point, 2 runs (16 atoms): 10 s (144 k-points, light settings) and 20 s (48 k-points, spin-polarised) on 4 vCPUs (AMD EPYC).", "r²SCAN single point, 18 runs: from 13 s (16 atoms, 144 k-points, spin-polarised, light settings) to 87 s (32 atoms, 224 k-points, spin-polarised) on 16 vCPUs, summing to 9.9 min.", "r²SCAN relaxation, 4 runs: from 15 s (16 atoms, 448 k-points, 4 steps) to 4.6 min (16 atoms, 448 k-points, spin-polarised, 5 steps) on 16 vCPUs, summing to 9.7 min.", "r²SCAN single point with band energies (32 atoms, 224 k-points, bands at 134 k-points, spin-polarised): 3.4 min on 16 vCPUs (Intel Xeon).", "Together these used 6.2 vCPU-hours."]}}